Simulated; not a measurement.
{"material": "amorphous C₅₆B₃₅H₉ at 2.450 g/cm³", "nominal_atomic_percent": {"B": 35.0, "C": 56.0, "H": 9.0}, "how_its_cells_were_made": "Learned potentials (NEPs) cooled 6 melts of about 107 atoms (starting temperature 3300 to 4000 K) at 8.6 to 34 K/ps, at the stated density. Of several coolings of each, the amorphous one of lowest energy was annealed by the learned potential PET-MAD. The amorphous ones were 5 from NEP89. VASP, in r²SCAN+rVV10 without spin, then relaxed each glass's atoms at 0 K. Springs hindered gas molecules from forming while it was hot. The density is an input. So fast a quench leaves far more dangling bonds than a real film has, and the composition may really crystallise or unmix.", "remarks": ["Some of these results are doubtful; see the notes after them."], "cell": "Number 1 of 5. One cell's values scatter about the glass's.", "atoms_in_the_cell": {"B": 38, "C": 61, "H": 10}, "structure": {"method": "A learned potential's quench, last relaxed in r²SCAN+rVV10 by our DFT code.", "cubic_cell_side_angstrom": 9.212, "positions_angstrom": {"B": [[6.13, 3.46, 3.5], [8.48, 0.24, 8.04], [9.16, 5.69, 6.88], [4.71, 4.68, 3.48], [4.04, 6.3, 2.82], [7.35, 3.6, 4.71], [5.22, 0.75, 3.6], [2.52, 6.87, 5.18], [8.51, 6.9, 3.77], [6.98, 6.29, 4.59], [6.71, 0.86, 8.22], [2.34, 7.68, 2.39], [1.04, 8.18, 0.65], [0.34, 0.47, 1.06], [8.49, 6.32, 5.46], [7.6, 2.77, 6.14], [3.13, 5.24, 7.49], [5.61, 0.71, 6.81], [7.74, 3.48, 3.01], [4.78, 3.0, 5.3], [6.02, 4.79, 4.66], [3.85, 8.66, 3.44], [4.47, 7.24, 4.33], [7.06, 7.37, 0.04], [5.12, 9.19, 8.38], [6.48, 8.92, 5.33], [2.02, 2.26, 5.71], [7.03, 0.41, 1.38], [5.65, 6.18, 3.5], [4.04, 6.02, 5.55], [7.56, 5.0, 2.17], [6.22, 2.44, 7.16], [7.21, 1.06, 6.43], [8.28, 6.31, 0.32], [7.24, 6.56, 2.79], [0.17, 1.71, 8.23], [8.89, 1.54, 6.58], [8.46, 7.99, 5.93]], "C": [[2.11, 2.23, 4.1], [2.06, 5.74, 4.25], [4.75, 7.7, 8.79], [4.03, 1.0, 9.05], [1.69, 1.94, 8.69], [2.85, 1.18, 7.99], [3.28, 7.38, 8.95], [6.38, 4.41, 0.43], [8.3, 2.78, 8.64], [0.49, 2.95, 1.54], [8.7, 2.32, 2.51], [5.78, 0.31, 2.24], [2.19, 3.37, 8.65], [1.7, 9.17, 6.02], [1.76, 4.49, 4.73], [0.09, 6.89, 7.88], [2.24, 8.85, 3.55], [3.47, 3.55, 0.36], [0.85, 1.06, 5.72], [3.42, 0.33, 1.08], [4.99, 2.31, 3.86], [2.81, 3.72, 7.26], [7.07, 8.93, 9.19], [1.74, 3.52, 3.66], [1.51, 5.56, 0.33], [1.67, 8.18, 4.89], [1.65, 3.82, 6.17], [0.56, 6.76, 0.14], [1.65, 5.18, 1.84], [2.51, 9.07, 7.18], [4.51, 2.44, 0.4], [1.32, 3.94, 2.32], [2.26, 1.12, 3.22], [1.35, 1.71, 0.97], [2.65, 1.48, 1.8], [8.69, 3.12, 7.25], [2.6, 8.23, 0.88], [2.9, 7.75, 7.53], [0.98, 4.3, 8.77], [6.0, 2.93, 0.52], [8.98, 3.71, 0.37], [0.48, 4.26, 7.21], [3.99, 4.94, 0.2], [6.83, 2.38, 8.64], [5.39, 5.34, 0.15], [8.89, 8.12, 7.39], [4.87, 8.77, 4.73], [7.02, 7.36, 5.77], [3.3, 2.24, 6.87], [4.47, 9.2, 2.1], [2.26, 6.12, 2.81], [4.39, 3.22, 2.9], [5.68, 6.74, 9.07], [4.78, 2.08, 6.52], [4.59, 4.6, 5.2], [2.95, 6.55, 6.7], [2.98, 5.88, 9.08], [3.69, 2.71, 1.65], [8.37, 0.89, 1.99], [7.87, 4.8, 0.62], [0.15, 7.69, 4.72]], "H": [[8.35, 0.22, 2.87], [4.47, 6.67, 1.78], [0.43, 0.88, 4.73], [7.18, 0.21, 4.49], [6.36, 2.56, 1.48], [8.39, 4.03, 4.03], [4.17, 9.08, 5.5], [6.97, 7.59, 2.21], [0.03, 2.1, 3.42], [6.53, 7.04, 6.69]]}}, "density": {"method": "It's an input.", "g_per_cm3": 2.45}, "pressure": {"method": "The static pressure at that density, in r²SCAN+rVV10 by our DFT code.", "known_error": "It was within 1.5 GPa of VASP's in 19 films. It depends on the quench, and isn't a prediction of a deposited film's stress.", "gpa": -1.4}, "thermal_conductivity": {"method": "Calculated by the harmonic theory of Allen and Feldman, in r²SCAN+rVV10 without spin, by our plane-wave PAW DFT code. That relaxed the cell's atoms again at its volume, to 0.003 eV/Å, and found its force constants by perturbation theory, at 500 eV and the k-point (¼, ¼, ¼). They were interpolated to 4×4×4 wavevectors. The long-ranged forces of the Born charges are left out in this cell, where the filled and empty levels at that k-point, which may be a defect's, lie within 0.5 eV, and the levels there are smeared by 0.05 eV. A mode's diffusivity sums its couplings to the others by the heat flux, and we gave that sum's delta function a Gaussian's standard deviation of 2.4 meV, which is four spacings of the lower half of the modes. The modes have Bose–Einstein statistics, and the structure is frozen at every temperature. Anharmonicity, the long free paths of sound waves, any electrons' heat and a film's interfaces are left out.", "known_error": "It failed its check, and can read far too low. For 17 films of silicon nitride, silicon and carbon at room temperature, it gave a median 0.7 of the measured value, and 0.4 to 1.0 for eight in ten. It told them apart no better than one constant does. Hydrogenated silicon came out at a third of the measured value, and a bulk diamond-like carbon at under a tenth. Three carbon films read 0.8 to 1.5 at room temperature, and 0.4 to 0.9 at 100 K.", "cautions": ["Some of these results are doubtful; see the notes after them."], "at_300_k_w_per_m_k": 1.74, "along_x_y_and_z_at_300_k_w_per_m_k": [1.62, 2.16, 1.45], "by_temperature_w_per_m_k": {"100 K": 0.425, "150 K": 0.788, "200 K": 1.15, "250 K": 1.47, "300 K": 1.74, "400 K": 2.13, "500 K": 2.39, "600 K": 2.55}, "notes_on_the_results": {"cautions": ["In this cell, halving or doubling the Gaussian changes the value at 100 K by 29%."]}}, "notes_on_the_results": {"remarks": ["1 of the 6 melts ended with crystallites or stacked layers, and is left out."]}, "run_times": ["r²SCAN+rVV10 relaxation, perturbation theory and Allen–Feldman sums in our DFT code (109 atoms): 351 s on 16 vCPUs (AMD EPYC)."]}